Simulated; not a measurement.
{"formula": "Sc5CoGa2", "space_group": "Pbam", "property": "orbital make-up of the electronic states", "method": {"name": "r²SCAN, with Löwdin's projections of the states", "program": "our DFT code", "known_error": "In our tests on 61 crystals, our DFT code and VASP agreed within 0.05 eV on a centre and 1 point on a share nine times in ten, but another choice of orbitals often changes a share by 10 to 60% of itself, and typically moves a centre by 0.1 eV, or by 0.3 for an early metal's d and 0.7 for a metal's p."}, "notes": ["Our DFT code projects the states on free atoms' orbitals, made orthogonal by Löwdin's method, and our own script averages over energy, so counts and shares are approximate.", "A shell's centre is the mean energy of the middle 80% of its filled states, over all its element's atoms, and its marks are the means around their 10% and 90% points. Its count includes its share of the bonds, so a formally empty shell has one too.", "Energies are from the Fermi level, and states are counted down to −12 eV, or −17 for Sc 3d, Ga 4s and Ga 4p. A shell may have gaps between its marks, so its centre is a mean and needn't be a level. Weight in a distant band can pull a mark far out, and the centre too.", "Densities of states are of both spins, and are converged to about 5%, except beside narrow peaks and in dips. Those at the Fermi level are averaged over about 0.1 eV, so beside a steep edge they take in its tail.", "The rest of the states lies in shells that aren't named, such as most elements' outer s, or in no orbital, as between the atoms. Most metals' empty p shells aren't projected on, so their neighbours' counts and shares take in part of that weight.", "The d shell of Sc is wide enough to take in part of the neighbours' states, so its weight in the filled states and at the Fermi level can be too high.", "The remaining notes are on the crystal's structure and ground state.", "r²SCAN puts the magnetic metals Cr, Fe and Co too low in energy beside many of their compounds, so one that has been made can seem unstable, most of all where that element is among its competing phases.", "r²SCAN can give a metal moments that are too large, or that the real one lacks, and can choose the wrong order."], "caution": "The crystal's structure or ground state is in some doubt; see the notes after the results.", "structure": {"cell": {"a": 6.08, "b": 11.428, "c": 4.486}, "sites": [["Sc", "2a", 0, 0, 0], ["Sc", "4g", 0.1218, 0.2814, 0], ["Sc", "4h", 0.1727, 0.5955, 0.5], ["Co", "2c", 0, 0.5, 0], ["Ga", "4h", 0.1302, 0.8498, 0.5]], "relaxed_in": "r²SCAN", "starting_structure": "a calculated one from the Alexandria database"}, "values": {"filled_shells": {"Sc 3d": {"electrons_per_atom": 1.8, "centre_eV": -1.47, "lower_mark_eV": -4.0, "upper_mark_eV": -0.3}, "Co 3d": {"electrons_per_atom": 7.8, "centre_eV": -2.12, "lower_mark_eV": -3.0, "upper_mark_eV": -1.1}, "Ga 4s": {"electrons_per_atom": 1.3, "centre_eV": -6.4, "lower_mark_eV": -7.5, "upper_mark_eV": -3.8}, "Ga 4p": {"electrons_per_atom": 2.8, "centre_eV": -1.93, "lower_mark_eV": -4.0, "upper_mark_eV": -0.5}}, "states_at_the_fermi_level_per_eV_per_atom": 0.44, "mean_states_per_eV_per_atom_in_ranges_from_the_fermi_level": {"−1.5 to 0 eV": 0.87, "−0.3 to 0 eV": 0.59, "0 to 0.3 eV": 0.63, "0 to 1.5 eV": 0.97}, "shares_at_the_fermi_level_percent": {"Sc 3d": 67, "Ga 4p": 16, "Co 3d": 4, "the rest": 12}, "states_at_the_fermi_level_per_eV_per_atom_of_its_element": {"Sc 3d": 0.47, "Co 3d": 0.16, "Ga 4s": 0.009, "Ga 4p": 0.28}}, "ground_state": {"method": "r²SCAN", "program": "our DFT code", "energy_above_hull_meV_per_atom": 58, "magnetic_order": "antiferromagnetic", "kind_of_order_is_decided_in_this_method": false}, "notes_on_the_results": {"notes": ["Within 1.5 eV of the Fermi level the density of states, per eV and atom and averaged over about 0.1 eV, is highest (1.49) at −1.40 eV. It stays above half of that from −1.78 to −0.63 eV, which reaches beyond those 1.5 eV. Within 1.5 eV of the Fermi level it is lowest (0.41) at −0.05 eV.", "The remaining notes are on the crystal's structure and ground state.", "The magnetic order is undecided, since the lowest states are too close to rank with confidence."]}, "run_times": {"this_property": ["Our DFT code, r²SCAN single point with density of states (16 atoms, 144 k-points, 990-point k-mesh for the density of states, spin-polarised): 2.8 min on 16 vCPUs (AMD EPYC)."]}}